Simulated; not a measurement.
{"formula": "Ce6Mg23Sb", "space_group": "Fm-3m", "property": "magnetic ground state among collinear orders", "method": {"name": "r²SCAN", "program": "dft", "known_error": "On compounds of Ce, Yb and the actinides in our tests, it told rightly whether a magnet has a net moment or is an antiferromagnet in 29 of 41, and gave moments to 30 of 43 that have no magnetic order. Its competing phases and elements may have used any of our builds. Put on one zero, their energies agreed within 0.13 meV per atom in nine of ten, but about one magnetic run in fifty ended in another state."}, "notes": ["The moments are spins alone, and a site's is that within a sphere whose radius is about 0.4 of its atom's shortest bond.", "The polarisation is averaged over about 0.1 eV.", "r²SCAN leaves the 4f electron of trivalent Ce at the Fermi level, which can make an insulator a metal. A partly filled 4f shell has several states in r²SCAN, and a calculation can end in one that is up to 0.1 eV per atom above the lowest.", "r²SCAN can give a metal moments that are too large, or that the real one lacks, and can choose the wrong order.", "The moment on Ce is the spin alone, without the orbital moment, which opposes the spin and is usually larger."], "caution": "Some of these results are doubtful; see the notes after them.", "values": {"magnetic_order": "ferrimagnetic", "kind_of_order_is_decided_in_this_method": false, "net_moment_μB_per_formula_unit": 2.63, "magnetisation_T": 0.039, "site_moments_μB": {"Ce": [1.08, -1.07]}, "spin_polarisation_at_fermi_level_percent": 3, "list_of_orders": [{"order": "parallel spins", "energy_meV_per_magnetic_atom": 0}, {"order": "spins opposed in 1/3 of the Ce–Ce pairs at 4.47 Å and 1/3 at 5.88 Å", "energy_meV_per_magnetic_atom": 0.7}, {"order": "spins opposed in none of the Ce–Ce pairs at 4.47 Å and half at 5.88 Å", "energy_meV_per_magnetic_atom": 0.9}, {"order": "the ground state's order (spins opposed in 2/3 of the Ce–Ce pairs at 4.47 Å and 2/3 at 5.88 Å)", "energy_meV_per_magnetic_atom": 1.1}]}, "structure": {"cell": {"a": 14.627}, "sites": [["Ce", "24e", 0.284, 0, 0], ["Mg", "4a", 0, 0, 0], ["Mg", "24d", 0, 0.25, 0.25], ["Mg", "32f", 0.1232, 0.1232, 0.1232], ["Mg", "32f", 0.3291, 0.3291, 0.3291], ["Sb", "4b", 0.5, 0.5, 0.5]], "relaxed_in": "r²SCAN", "starting_structure": "a measured one from the Crystallography Open Database"}, "ground_state": {"method": "r²SCAN", "program": "dft", "energy_above_hull_meV_per_atom": 0}, "notes_on_the_results": {"notes": ["By their coarse meshes of k-points, the list's energies can be several meV off.", "The magnetic order is undecided, since the lowest states are too close to rank with confidence. One of them has a net moment of 8.0 μB per formula unit, and the values are for another. Spins are opposed in 2/3 of the Ce–Ce pairs at 4.47 Å and in 2/3 at 5.88 Å.", "This is the lowest state found from 12 collinear starts. The list's distances and energies, per Ce, are from rougher runs with fewer k-points, on the structure relaxed from parallel spins. With the full k-points, and relaxed only where that promised a gain, this state lies 1.4 meV per Ce below parallel spins. Relaxing this order promised next to no gain, so its structure is the one to which the parallel start relaxed. The list leaves out further states, from +1.6 up.", "Its bands and formation energy have no values with spin–orbit coupling, since the run with it ended with other moments than the run without, which may or may not be the coupling's doing.", "The sizes of their spin moments in μB with the coupling, and in brackets without it, are: Ce 1.06 (1.08), net 7.72 (2.66) per formula unit."]}}